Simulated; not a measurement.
{"material": "amorphous SiO₂/largely crystalline HfO₂ with an oxide layer of 50% Nb and 50% Zr, at 10.9×10¹⁴ cations/cm²", "family": "thinner and thicker dipole layers between amorphous silica and largely crystalline hafnia", "design": {"dopant": "Zr", "codopant": "Nb", "share": 50, "cations": 12}, "added_cations_1e14_per_cm2": {"Nb": 5.44, "Zr": 5.44}, "method": "Learned potentials made this structure. NEP89 quenched the two films, and PET-MAD relaxed them, and then, with every mass set to 25 u, melted the middle of the stack at 5000 K, held it at 3200 K for 4.5 ps, cooled it to 1400 K in 9 ps and then to 100 K, and relaxed it. r²SCAN at 500 eV (PAW, Γ point, dipole correction) then relaxed it for up to 12 steps, towards 0.12 eV/Å. Atoms tagged 0 stayed where the potentials put them, and those tagged 2 moved as one body. The undoped stacks' and crystalline oxides' values were calculated beforehand in the DFT code, with the same PAW files. A threshold shift is the vacuum step of a blank, which is the same stack with a layer of HfO₂, less this stack's. The blank's layer has as many cations as this one. What HSE06 adds to the blank is taken from a blank with eight. No cell was tested for whether bonds still join the silica to the hafnia.", "check_against_measurements": "At this dose the method failed its check. With La, Al and Y, mean shifts from the blank were 0.37 V off, where predicting no shift gives 0.29, though the three came out in the measured order. From the stack with no layer, which wasn't the check's zero, they were 0.20 V off. The measured values were interpolated or scaled from other doses, and the other elements and quantities are unchecked at this one. No measured shift was compared for Nb. No measured shift was compared for Zr.", "limits": "There is no silicon channel, gate metal or fixed charge, and the layer was put at the interface by hand. The potentials have no explicit long-range electrostatics. PET-MAD's energies favour large dipoles more than r²SCAN's do, so it probably exaggerates differences between layers. The slab's free faces can set its gap. The melt's height is fixed by an assumed volume for each oxide, which the added thickness mostly repeats.", "note": "This is one small glass. Its step scatters from glass to glass by 0.6 to 1.2 V, depending on the layer, so only the mean of many is a prediction. A state's shares are as the DFT code divides it among the atoms, and another division would give other shares.", "zero_of_the_shifts": "The blank only adds HfO₂ to HfO₂, which should shift nothing, yet its vacuum step lies 0.41 ± 0.05 V from that of the stack with no layer, for an unknown cause. So the zero of these shifts is unsure by about that much, and those from the blank were mostly more negative than the measured ones. This layer's mean shift is negative from the blank and positive from the stack with no layer, so the calculation doesn't show which way it moves a threshold.", "threshold_shift_of_all_cells_V": {"mean": -0.252, "standard_error": 0.07, "cells": 127, "mean_from_the_stack_with_no_layer": 0.148}, "r2SCAN": {"vacuum_step_hafnia_less_silica_eV": -1.085, "slab_gap_eV": 3.399, "highest_filled_state_shares": {"O": 0.95, "Si": 0.0, "Hf": 0.05, "Zr": 0.0, "Nb": 0.0}, "lowest_empty_state_shares": {"O": 0.32, "Si": 0.0, "Hf": 0.01, "Zr": 0.02, "Nb": 0.65}, "threshold_shift_V": -0.384, "largest_force_left_eV_per_angstrom": 0.107, "dopants": {"Nb": {"effective_coordination_number": 4.54, "oxygen_bond_angstrom": 1.905, "share_of_its_oxygens_on_Si": 0.16, "share_of_its_oxygens_on_Hf": 0.28}, "Zr": {"effective_coordination_number": 5.83, "oxygen_bond_angstrom": 2.104, "share_of_its_oxygens_on_Si": 0.07, "share_of_its_oxygens_on_Hf": 0.45}}, "Si_O_Si_bridges": 45, "oxygens_on_one_Si": 6, "O_O_bonds": 0}, "structure_from_the_learned_potentials": {"cell_angstrom": [10.5, 10.5, 31.0], "elements": "O O Si O O O O O O O Si O O O Si Si O O Si Si O O Si Si O O Si O Si Si O Si Si Si Si Si O Si Si O Si O Si O O O O O Si O O O O O O Si O O O O O O O Si O O Si O O O O O O Hf Hf Hf O O O Hf O O O O O Hf O O O Hf Hf Hf O O O Hf O O O O O Hf O O O O O O O Hf O O O O Hf O Hf O O Hf Hf O O O Hf O O O O O Hf O Hf Hf Hf Hf O Hf O O O Hf O Hf Zr O O O O O Zr O Nb O O Nb O O O Zr O Nb O O O Zr Zr O Zr Nb O O O Nb O O O O O O O Nb O", "tags": "101000101101001011110110100000111000111111111010111100001000001000010111221122212111221111121222212112122121221211111212211122222221111211122221111111111111111111111111111111111111111", "positions_angstrom": [[8.474, 8.878, 10.017], [10.096, 2.97, 6.102], [1.275, 9.519, 11.228], [10.276, 7.886, 8.225], [8.275, 9.634, 7.582], [0.673, 5.413, 7.343], [8.317, 4.686, 10.445], [6.567, 9.819, 5.437], [1.159, 6.312, 9.797], [0.384, 2.193, 13.642], [7.968, 6.648, 6.451], [6.567, 6.328, 13.535], [10.433, 0.871, 7.646], [6.603, 4.826, 8.443], [6.52, 7.238, 12.183], [10.237, 1.318, 6.092], [2.066, 4.186, 14.615], [8.478, 2.678, 12.785], [7.927, 1.573, 11.704], [2.277, 5.512, 10.672], [8.426, 7.992, 5.595], [3.812, 2.282, 11.168], [5.271, 2.803, 11.655], [3.906, 7.888, 8.001], [3.667, 6.335, 10.76], [9.047, 0.356, 5.467], [1.273, 0.52, 8.477], [5.052, 3.951, 6.621], [8.095, 9.594, 5.969], [8.754, 8.41, 8.533], [5.776, 3.971, 10.704], [3.93, 7.913, 10.956], [3.143, 2.674, 9.732], [2.573, 0.771, 5.937], [4.541, 2.48, 7.072], [5.128, 10.182, 6.102], [2.553, 8.577, 11.486], [10.001, 3.279, 12.808], [8.836, 9.111, 11.568], [7.856, 8.148, 12.395], [6.795, 5.03, 10.045], [5.152, 8.132, 12.008], [1.285, 5.289, 13.718], [2.612, 4.18, 9.83], [1.836, 5.286, 12.192], [2.347, 10.496, 7.373], [6.308, 1.549, 11.726], [4.578, 6.407, 7.852], [9.255, 3.435, 10.052], [10.418, 3.376, 11.205], [6.561, 6.461, 10.752], [8.421, 2.044, 10.222], [7.896, 7.128, 8.02], [5.435, 1.147, 6.784], [3.135, 2.264, 6.276], [9.962, 4.317, 7.064], [8.534, 0.126, 12.035], [4.354, 2.448, 8.678], [2.32, 7.533, 7.762], [6.473, 6.124, 6.094], [8.878, 5.3, 6.341], [1.109, 0.936, 5.257], [4.198, 8.516, 9.47], [0.96, 6.769, 8.237], [9.624, 3.639, 8.511], [4.681, 8.892, 6.987], [5.628, 5.337, 7.244], [1.871, 1.8, 9.266], [3.78, 10.468, 5.178], [10.415, 8.809, 11.766], [6.21, 5.57, 16.496], [1.048, 9.93, 9.666], [5.639, 5.682, 23.812], [6.894, 2.18, 25.393], [9.922, 9.261, 17.998], [5.891, 2.183, 21.711], [8.362, 5.684, 23.998], [5.64, 2.18, 23.811], [5.602, 0.431, 25.768], [3.173, 7.402, 20.475], [5.6, 7.436, 25.767], [4.551, 2.161, 20.244], [1.762, 0.468, 21.941], [2.057, 2.182, 20.111], [0.347, 3.932, 25.759], [9.478, 7.432, 24.286], [0.608, 3.314, 17.35], [9.726, 7.407, 22.075], [4.476, 7.464, 22.087], [3.225, 0.504, 20.454], [8.42, 0.431, 20.515], [6.896, 9.178, 25.393], [6.976, 0.409, 21.979], [3.114, 2.183, 24.007], [5.643, 9.177, 23.81], [9.477, 3.932, 24.285], [0.348, 0.431, 25.76], [6.992, 3.95, 21.963], [8.364, 9.181, 23.999], [2.149, 9.174, 20.244], [7.399, 9.15, 20.223], [4.226, 7.435, 24.297], [9.933, 5.571, 20.035], [8.044, 7.43, 25.816], [2.789, 3.932, 25.819], [7.007, 7.416, 21.966], [5.601, 3.934, 25.768], [1.761, 3.887, 21.925], [8.041, 3.932, 25.811], [1.639, 9.181, 25.393], [9.735, 3.898, 22.1], [0.347, 7.432, 25.76], [3.6, 9.047, 16.388], [9.14, 7.414, 18.411], [5.925, 5.686, 21.706], [5.921, 7.614, 18.133], [0.655, 2.179, 21.654], [0.39, 5.676, 23.803], [4.478, 3.981, 22.118], [1.64, 5.68, 25.392], [6.896, 5.682, 25.393], [2.147, 5.666, 20.233], [4.465, 0.35, 22.122], [7.385, 5.692, 20.16], [9.477, 0.433, 24.287], [3.112, 9.184, 24.007], [2.788, 0.433, 25.822], [3.113, 5.684, 24.006], [0.387, 2.18, 23.805], [8.043, 0.431, 25.814], [4.228, 0.433, 24.298], [9.728, 0.466, 22.118], [8.488, 7.412, 20.466], [0.706, 9.196, 21.711], [5.916, 9.162, 21.7], [4.229, 3.934, 24.296], [9.911, 9.269, 20.134], [3.253, 3.867, 20.413], [3.41, 7.362, 18.354], [0.389, 9.177, 23.805], [8.36, 2.181, 23.999], [1.641, 2.182, 25.391], [2.786, 7.432, 25.82], [0.686, 5.637, 21.673], [8.447, 3.926, 20.481], [4.443, 3.047, 16.036], [9.846, 2.138, 20.014], [6.834, 8.401, 15.625], [8.592, 0.388, 18.377], [1.468, 9.993, 14.9], [2.485, 3.879, 16.552], [8.724, 3.873, 18.313], [2.142, 0.006, 16.88], [1.46, 6.733, 14.436], [6.502, 1.097, 14.902], [4.82, 9.053, 18.004], [0.587, 0.599, 17.839], [2.214, 1.668, 15.943], [4.664, 9.232, 20.009], [7.587, 0.102, 16.342], [1.728, 7.413, 21.97], [7.177, 6.657, 15.371], [3.71, 1.108, 13.827], [10.234, 4.713, 13.526], [1.143, 5.798, 17.122], [4.761, 5.81, 17.944], [2.255, 7.256, 16.209], [5.216, 3.399, 13.172], [9.781, 5.592, 17.739], [1.796, 0.97, 13.911], [1.192, 8.709, 17.257], [5.988, 10.398, 17.541], [9.128, 9.444, 16.228], [5.047, 2.172, 14.595], [8.768, 1.86, 16.339], [4.692, 5.697, 20.087], [3.584, 5.763, 16.262], [7.341, 2.174, 20.229], [8.882, 6.102, 15.992], [1.56, 0.321, 12.149], [3.324, 0.224, 18.312], [9.701, 2.208, 17.866], [3.522, 4.148, 18.341]]}, "structure_after_r2SCAN": {"cell_angstrom": [10.5, 10.5, 31.0], "elements": "O O Si O O O O O O O Si O O O Si Si O O Si Si O O Si Si O O Si O Si Si O Si Si Si Si Si O Si Si O Si O Si O O O O O Si O O O O O O Si O O O O O O O Si O O Si O O O O O O Hf Hf Hf O O O Hf O O O O O Hf O O O Hf Hf Hf O O O Hf O O O O O Hf O O O O O O O Hf O O O O Hf O Hf O O Hf Hf O O O Hf O O O O O Hf O Hf Hf Hf Hf O Hf O O O Hf O Hf Zr O O O O O Zr O Nb O O Nb O O O Zr O Nb O O O Zr Zr O Zr Nb O O O Nb O O O O O O O Nb O", "tags": "101000101101001011110110100000111000111111111010111100001000001000010111221122212111221111121222212112122121221211111212211122222221111211122221111111111111111111111111111111111111111", "positions_angstrom": [[8.416, 8.85, 10.008], [10.096, 2.97, 6.102], [1.175, 9.553, 11.222], [10.276, 7.886, 8.225], [8.275, 9.634, 7.582], [0.673, 5.413, 7.343], [8.262, 4.644, 10.439], [6.567, 9.819, 5.437], [1.113, 6.328, 9.8], [-0.071, 2.085, 13.67], [7.968, 6.648, 6.451], [6.346, 6.281, 13.461], [10.433, 0.871, 7.646], [6.603, 4.826, 8.443], [6.422, 7.236, 12.149], [10.237, 1.318, 6.092], [1.706, 3.986, 14.507], [8.169, 2.677, 12.638], [7.716, 1.521, 11.569], [2.213, 5.496, 10.658], [8.426, 7.992, 5.595], [3.684, 2.337, 11.153], [5.154, 2.797, 11.655], [3.906, 7.888, 8.001], [3.557, 6.373, 10.85], [9.047, 0.356, 5.467], [1.273, 0.52, 8.477], [5.052, 3.951, 6.621], [8.095, 9.594, 5.969], [8.754, 8.41, 8.533], [5.711, 3.982, 10.74], [3.84, 7.956, 10.971], [3.105, 2.707, 9.688], [2.573, 0.771, 5.937], [4.541, 2.48, 7.072], [5.128, 10.182, 6.102], [2.491, 8.671, 11.505], [9.708, 3.197, 12.733], [8.744, 9.089, 11.561], [7.775, 8.112, 12.395], [6.743, 5.014, 10.055], [5.092, 8.178, 11.981], [1.028, 5.15, 13.603], [2.61, 4.233, 9.738], [1.695, 5.137, 12.124], [2.347, 10.496, 7.373], [6.105, 1.474, 11.602], [4.578, 6.407, 7.852], [9.142, 3.36, 10.001], [10.264, 3.184, 11.176], [6.502, 6.463, 10.721], [8.228, 2.007, 10.093], [7.896, 7.128, 8.02], [5.435, 1.147, 6.784], [3.135, 2.264, 6.276], [9.962, 4.317, 7.064], [8.381, 0.112, 11.961], [4.354, 2.448, 8.678], [2.32, 7.533, 7.762], [6.473, 6.124, 6.094], [8.878, 5.3, 6.341], [1.109, 0.936, 5.257], [4.148, 8.51, 9.476], [0.96, 6.769, 8.237], [9.624, 3.639, 8.511], [4.681, 8.892, 6.987], [5.628, 5.337, 7.244], [1.842, 1.83, 9.224], [3.78, 10.468, 5.178], [10.327, 8.811, 11.752], [5.686, 5.415, 16.385], [1.014, 9.93, 9.647], [4.882, 5.411, 23.7], [6.137, 1.909, 25.282], [9.376, 8.995, 17.921], [5.179, 1.916, 21.598], [7.605, 5.413, 23.887], [4.883, 1.91, 23.7], [4.845, 0.16, 25.656], [2.469, 7.136, 20.373], [4.843, 7.166, 25.656], [3.832, 1.897, 20.152], [1.032, 0.201, 21.845], [1.34, 1.924, 20.022], [-0.41, 3.662, 25.648], [8.721, 7.162, 24.175], [-0.014, 3.155, 17.306], [8.993, 7.121, 21.939], [3.748, 7.202, 21.995], [2.506, 0.242, 20.377], [7.709, 0.162, 20.396], [6.139, 8.908, 25.282], [6.259, 0.147, 21.862], [2.357, 1.912, 23.896], [4.886, 8.907, 23.698], [8.72, 3.662, 24.174], [-0.409, 0.161, 25.649], [6.279, 3.682, 21.835], [7.607, 8.911, 23.888], [1.427, 8.91, 20.126], [6.687, 8.884, 20.113], [3.469, 7.164, 24.186], [9.239, 5.249, 19.919], [7.287, 7.16, 25.705], [2.032, 3.662, 25.708], [6.296, 7.143, 21.845], [4.844, 3.664, 25.657], [1.035, 3.63, 21.83], [7.284, 3.662, 25.7], [0.882, 8.91, 25.282], [8.995, 3.622, 21.988], [-0.41, 7.162, 25.649], [3.057, 8.857, 16.33], [8.592, 7.144, 18.327], [5.219, 5.42, 21.609], [5.32, 7.364, 18.102], [-0.074, 1.919, 21.558], [-0.367, 5.406, 23.692], [3.754, 3.724, 22.009], [0.883, 5.409, 25.28], [6.139, 5.412, 25.281], [1.423, 5.408, 20.119], [3.74, 0.084, 22.024], [6.666, 5.422, 20.012], [8.72, 0.162, 24.176], [2.355, 8.914, 23.896], [2.031, 0.162, 25.711], [2.356, 5.413, 23.894], [-0.37, 1.91, 23.694], [7.286, 0.16, 25.703], [3.471, 0.162, 24.187], [8.992, 0.209, 22.012], [7.771, 7.15, 20.32], [-0.011, 8.929, 21.61], [5.212, 8.892, 21.611], [3.472, 3.664, 24.185], [9.2, 9.02, 20.046], [2.534, 3.608, 20.322], [2.806, 7.112, 18.259], [-0.368, 8.907, 23.694], [7.603, 1.911, 23.888], [0.884, 1.911, 25.28], [2.029, 7.162, 25.709], [-0.036, 5.372, 21.57], [7.73, 3.649, 20.345], [3.972, 2.921, 16.057], [9.14, 1.871, 19.905], [6.298, 8.25, 15.643], [7.988, 0.106, 18.264], [1.043, 9.908, 14.806], [1.912, 3.698, 16.506], [8.073, 3.599, 18.176], [1.577, -0.189, 16.805], [1.149, 6.584, 14.331], [5.994, 0.897, 14.911], [4.232, 8.829, 17.961], [0.012, 0.374, 17.764], [1.7, 1.54, 15.967], [3.963, 8.963, 19.947], [7.023, -0.216, 16.285], [1.008, 7.149, 21.86], [6.721, 6.508, 15.352], [3.3, 1.137, 13.837], [9.964, 4.659, 13.364], [0.61, 5.568, 16.991], [4.221, 5.569, 17.884], [1.775, 7.058, 16.172], [5.066, 3.317, 13.193], [9.262, 5.276, 17.685], [1.4, 0.944, 13.911], [0.647, 8.516, 17.141], [5.419, 10.149, 17.538], [8.632, 9.191, 16.145], [4.668, 2.126, 14.615], [8.27, 1.552, 16.224], [3.983, 5.469, 20.014], [3.084, 5.542, 16.214], [6.62, 1.901, 20.096], [8.38, 5.871, 15.956], [1.329, 0.398, 12.102], [2.74, -0.02, 18.254], [9.109, 1.955, 17.768], [2.9, 3.922, 18.279]]}, "run_times": ["melt and quench of 2 cells with the learned potential PET-MAD, 64 runs (183 atoms): 2,606 to 5,944 s each on 4 vCPUs (AMD EPYC, Intel Xeon).", "r²SCAN relaxation, 127 runs (183 atoms): 111 to 763 s each on 16 vCPUs (AMD EPYC, Intel Xeon).", "HSE06 single point, 4 runs (183 atoms): 611 to 882 s each on 16 vCPUs (AMD EPYC, Intel Xeon)."]}